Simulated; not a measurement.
{"formula": "C6H6BNO4", "space_group": "P2_1/c", "property": "Bader charges", "method": {"name": "r²SCAN+rVV10, with Bader's analysis of the density", "program": "our DFT code", "known_error": "In our tests on over 100 crystals, our DFT code's and VASP's mean charges of an element differed by 0.01 e in the median, and by about 0.3 e at most, in perchlorates, where our DFT code's match a calculation with all the electrons."}, "notes": ["Sites are numbered by element in the order of the structure's list, and are given only where an element's atoms differ by 0.05 e or more.", "A Bader charge is not an oxidation state: in a salt it's usually smaller, and in an alloy it also counts how the atoms share the space.", "Our own script averages the atoms' charges, and gives any maximum of the density on a bond between two like atoms of a non-metal or metalloid to those atoms.", "The remaining notes are on the crystal's structure and ground state.", "In a crystal of molecules, the gap in r²SCAN+rVV10 was typically 35 to 45% narrower than by G₀W₀ in our tests."], "values": {"mean_charges_e": {"C": -0.07, "H": 0.28, "B": 2.31, "O": -0.98, "N": 0.34}, "charges_of_unlike_sites_e": {"C1": 0.23, "C2": 0.01, "C3": -0.01, "C4": -0.01, "C5": -0.6, "C6": -0.05, "H1": 0.12, "H2": 0.11, "H3": 0.64, "H4": 0.1, "H5": 0.08, "H6": 0.64, "O1": -0.53, "O2": -0.48, "O3": -1.44, "O4": -1.45}, "mean_basin_volumes_Å3": {"C": 10.9, "H": 4.6, "B": 1.9, "O": 17.1, "N": 7.3}}, "structure": {"cell": {"a": 8.013, "b": 7.522, "c": 11.745, "beta": 102.15}, "sites": [["C", "4e", 0.1063, 0.1607, 0.4364], ["C", "4e", 0.1447, 0.2371, 0.037], ["C", "4e", 0.1856, 0.5006, 0.9253], ["C", "4e", 0.268, 0.2002, 0.6292], ["C", "4e", 0.3059, 0.567, 0.0189], ["C", "4e", 0.3463, 0.037, 0.6202], ["H", "4e", 0.0804, 0.1124, 0.0431], ["H", "4e", 0.1504, 0.5722, 0.8439], ["H", "4e", 0.2429, 0.6613, 0.3622], ["H", "4e", 0.3025, 0.223, 0.2087], ["H", "4e", 0.441, 0.5116, 0.1937], ["H", "4e", 0.4326, 0.0803, 0.9066], ["B", "4e", 0.3916, 0.7457, 0.5138], ["O", "4e", 0.0481, 0.6382, 0.2521], ["O", "4e", 0.1176, 0.6541, 0.6437], ["O", "4e", 0.3415, 0.6296, 0.4227], ["O", "4e", 0.4807, 0.1977, 0.8967], ["N", "4e", 0.0276, 0.7203, 0.1588]], "relaxed_in": "r²SCAN+rVV10", "starting_structure": "a measured one from the Crystallography Open Database"}, "ground_state": {"method": "r²SCAN+rVV10", "program": "our DFT code", "energy_above_hull_meV_per_atom": 405, "magnetic_order": "none"}, "notes_on_the_results": {"notes": ["The remaining notes are on the crystal's structure and ground state.", "Its volume ends 6% smaller than in the measured structure from which it began. The calculation leaves out thermal and zero-point expansion."]}, "run_times": {"this_property": ["Our DFT code, r²SCAN+rVV10 single point with Bader charges (72 atoms, 60 k-points): 70 s on 16 vCPUs (Intel Xeon)."]}}